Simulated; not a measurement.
{"formula": "Cs2HfI2Br4", "space_group": "I4/mmm", "property": "relaxed structure and formation energy", "method": {"name": "r²SCAN+rVV10", "program": "dft"}, "notes": ["A learned potential took the relaxation's first steps, and DFT finished it. No distortion of lower symmetry was looked for, except any that an order of spins or orbitals brings, so the crystal may be unstable against one.", "The values with spin–orbit coupling rest on a further run, with no atom moved. All the others leave it out.", "The hull is built from a list of measured and predicted phases of these elements, in the same method. Most of those were relaxed by a learned potential and then loosely by DFT, which in a few left the potential's cell as it was.", "In our tests the cohesive energies of 22 transition metals missed by 0.4 eV per atom on average, and a compound carries its elements' errors in proportion.", "The formation energy is relative to bcc Cs, hcp Hf, solid I₂ and solid Br₂.", "Our list of phases has no other structure of this formula, so none was compared.", "The gap of a halide in r²SCAN+rVV10 is typically 25 to 35% too narrow, by our tests.", "With spin–orbit coupling a gap in r²SCAN+rVV10 is usually too narrow, so it needn't be nearer the real one than the gap without."], "values": {"formation_energy_eV_per_atom": -1.763, "energy_above_hull_meV_per_atom": 7, "cohesive_energy_eV_per_atom": 3.66, "band_gap_eV": 2.92, "gap_is_direct": false, "least_direct_gap_eV": 2.94, "density_g_per_cm3": 4.97, "volume_Å3_per_atom": 37.76, "magnetic_order": "none", "formation_energy_with_spin_orbit_eV_per_atom": -1.756, "band_gap_with_spin_orbit_eV": 2.65, "least_direct_gap_with_spin_orbit_eV": 2.65, "dimensions_of_bonding": 3, "is_polar": false, "nearest_neighbours_Å": {"Hf–Br": 2.61, "Hf–I": 2.86, "Cs–Br": 3.92}, "neighbours": {"Cs": "8 Br at 3.92 Å and 4 I at 3.93 Å [CsBr₈I₄ cuboctahedron]", "Hf": "4 Br at 2.61 Å and 2 I at 2.86 Å [HfBr₄I₂ octahedron]", "I": "1 Hf at 2.86 Å and 4 Cs at 3.93 Å", "Br": "1 Hf at 2.61 Å and 4 Cs at 3.92 Å"}, "lowest_mixture_of_other_formulas": [{"formula": "Cs2HfBr6", "space_group": "Fm-3m", "share_of_atoms": 0.667, "formation_energy_eV_per_atom": -1.926, "structure_is_from": "the Materials Project"}, {"formula": "Cs2HfI6", "space_group": "Fm-3m", "share_of_atoms": 0.333, "formation_energy_eV_per_atom": -1.458, "structure_is_from": "the Materials Project"}], "energy_above_that_mixture_meV_per_atom": 7}, "structure": {"cell": {"a": 7.854, "c": 11.019}, "sites": [["Cs", "4d", 0, 0.5, 0.25], ["Hf", "2a", 0, 0, 0], ["I", "4e", 0, 0, 0.2591], ["Br", "8h", 0.2347, 0.2347, 0]], "relaxed_in": "r²SCAN+rVV10", "before_relaxation": {"source": "a calculated one from the Alexandria database", "space_group": "I4/mmm", "cell": {"a": 8.134, "c": 11.43}, "sites": [["Cs", "4d", 0, 0.5, 0.25], ["Hf", "2a", 0, 0, 0], ["I", "4e", 0, 0, 0.2521], ["Br", "8h", 0.2278, 0.2278, 0]]}}, "notes_on_the_results": {"notes": ["No moments survive from a start with parallel spins.", "The band gap is indirect, from Γ to the zone-boundary point k = (0.5, 0.5, 0). The least direct gap lies at Γ. Here k is in the reciprocal axes of the conventional cell."], "on_the_method": {"known_error": "On compounds with a large volume per atom in our tests, it missed measured formation enthalpies by 0.06 eV per atom and volumes by 1.7% on average. Its competing phases and elements may have used any of our builds. Put on one zero, their energies agreed within 0.13 meV per atom in nine of ten, but about one magnetic run in fifty ended in another state."}}, "run_times": {"relaxation_and_ground_state": ["The learned potential PET-MAD, first guess at the structure, which DFT may not use (9 atoms): 8 s on 4 vCPUs (AMD EPYC).", "r²SCAN+rVV10 single point, 2 runs (9 atoms): 9 s (16 k-points) and 20 s (3×3×3 k-mesh, spin-polarised) on 4 vCPUs (Intel Xeon).", "r²SCAN+rVV10 relaxation (9 atoms, 3×3×3 k-mesh, 6 steps): 12 s on 4 vCPUs (Intel Xeon).", "r²SCAN+rVV10 relaxation (9 atoms, 5×5×5 k-mesh, 2 steps): 11 s on 16 vCPUs (Intel Xeon).", "r²SCAN+rVV10 single point with band energies, 2 runs (9 atoms, 3×3×3 k-mesh): 13 s (bands at 38 k-points) and 17 s (bands at 16 k-points) on 4 vCPUs (Intel Xeon).", "r²SCAN+rVV10+SOC single point with band energies, 2 runs (9 atoms, 16 k-points): 5 s (bands at 10 k-points) and 6 s (with a search for the band edges over many further k-points) on 16 vCPUs (AMD EPYC).", "Together these used 11 vCPU-minutes."]}}